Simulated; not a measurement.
{"formula": "Sc2Mg2Pd3", "space_group": "R-3m", "property": "optical response and colour of a metal", "method": {"name": "r²SCAN", "program": "dft", "known_error": "In our tests on 21 metals, its reflectance near 633 nm missed the measured one by 4 percentage points in the median, but by 19 to 28 in copper, TiN and AuAl₂, and in an earlier test by 38 in VN."}, "notes": ["The spectrum is that of independent particles, without local fields or spin–orbit coupling. The free electrons' damping isn't calculated, but taken as 0.1 eV. The transitions between bands are smeared by 0.1 eV, and their lifetimes, which would smooth peaks and dips, are left out.", "A reflectance is a flat surface's at normal incidence, and the colour is that of its mirror reflection in daylight. They and ε are means over polarisations. The film is free-standing and has that mean ε, and the sunlight is AM1.5G. The sphere is far smaller than the wavelength, and a value for a range is a mean over photon energy.", "The lowest plasmon is taken as the first energy at which ε₁ rises through zero with an ε₂ under 2, or under 5 if that zero is sharp. The strongest peak of energy loss can lie far higher. Over 8 eV ε₁ often grazes zero, so the plasmon can be many eV wide, and another zero could have counted. Its energy hasn't been tested against measurement."], "structure": {"cell": {"a": 4.607, "c": 21.401}, "sites": [["Sc", "6c", 0, 0, 0.3834], ["Mg", "6c", 0, 0, 0.1305], ["Pd", "3a", 0, 0, 0], ["Pd", "6c", 0, 0, 0.2565]], "relaxed_in": "r²SCAN", "starting_structure": "a calculated one from the Alexandria database"}, "values": {"unscreened_plasma_energy_of_free_electrons_eV": 4.29, "least_unscreened_plasma_energy_over_polarisations_eV": 3.92, "polarisation_of_plasmon_and_onset": "across c", "lowest_plasmon_eV": 10.97, "interband_onset_eV": null, "reflectance_percent": {"450 nm": 42, "550 nm": 51, "633 nm": 65, "650 nm": 66}, "permittivity_at_633_nm": {"ε1": -8.5, "ε2": 12}, "interband_ε2": {"0.5 eV": 48, "0.75 eV": 36, "1 eV": 40, "1.25 eV": 28, "1.5 eV": 21, "2 eV": 11, "3 eV": 7.7, "5 eV": 9.1}, "plasmonic_quality_−ε1/ε2_at_633_nm": 0.71, "colour_CIELAB": {"L*": 78, "a*": 8, "b*": 12, "C*": 14}, "sunlight_absorbed_by_an_opaque_piece_percent": 39, "daylight_through_a_10_nm_film_percent": 41, "width_of_hyperbolic_range_eV": 0.0, "absorption_of_a_small_sphere_in_water_um2_per_um3": {"400 to 700 nm": 26, "700 to 1350 nm": 5.1}, "mean_interband_ε2_from_800_to_2500_nm": 34}, "ground_state": {"method": "r²SCAN", "program": "dft", "energy_above_hull_meV_per_atom": 18, "magnetic_order": "none"}, "notes_on_the_results": {"notes": ["The free electrons' plasma energy is 4.29 eV (4.5 across c and 3.9 along c). The plasmon is given for light polarised across c, where the crystal conducts best. That polarisation's ε₁ first rises through zero at 2.56 eV, but with an ε₂ of 7.9 that is too damped to count as a plasmon. The lowest zero that is sharp, or has little loss, is the plasmon at 10.97 eV.", "Up to 8 eV, the mean ε₂ of the transitions between bands has a local peak of 9.7 at 4.9 eV. For light polarised across c, the ε₂ of the transitions between bands is already over 1 at 0.3 eV, the lowest energy that is looked at, so no onset is given. A clear window, in which it stays under 1 just above the plasmon, is looked for only where the plasmon lies under 5 eV.", "At 633 nm, depending on the polarisation, it reflects 66% across c and 63% along c, a contrast of 3 points.", "The absorption of a small sphere of it in water has no strong, clear peak between 0.5 and 5 eV, but rises to 59 μm² per μm³ by 5 eV. The sphere's plasmon needs ε₁ near −3.5 and a small ε₂.", "From 2.56 eV to 3.29 eV, ε₁ is negative for one polarisation and positive for another, and that is the widest of several such stretches. But to count as hyperbolic it has to be larger in size than ε₂ in both, and no such range is 0.05 eV wide. Within that stretch it comes nearest at 3.23 eV, where ε is 1.4 + 8.1i across c and −1.1 + 6.0i along c."]}, "run_times": {"this_property": ["r²SCAN single point with independent-particle optics (7 atoms, 500 k-points, 113 bands, k·p interpolation between the k-points): 59 s on 4 vCPUs (AMD EPYC)."]}}